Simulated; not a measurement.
{"formula": "Hf2Ga", "space_group": "I4/mcm", "property": "optical response and colour of a metal", "method": {"name": "r²SCAN", "program": "dft", "known_error": "In our tests on 21 metals, its reflectance near 633 nm missed the measured one by 4 percentage points in the median, but by 19 to 28 in copper, TiN and AuAl₂, and in an earlier test by 38 in VN."}, "notes": ["The spectrum is that of independent particles, without local fields or spin–orbit coupling. The free electrons' damping isn't calculated, but taken as 0.1 eV. The transitions between bands are smeared by 0.1 eV, and their lifetimes, which would smooth peaks and dips, are left out.", "A reflectance is a flat surface's at normal incidence, and the colour is that of its mirror reflection in daylight. They and ε are means over polarisations. The film is free-standing and has that mean ε, and the sunlight is AM1.5G. The sphere is far smaller than the wavelength, and a value for a range is a mean over photon energy. The dip is the lowest clear local minimum from 390 to 750 nm, and its place is only rough.", "The lowest plasmon is taken as the first energy at which ε₁ rises through zero with an ε₂ under 2, or under 5 if that zero is sharp. The strongest peak of energy loss can lie far higher. Over 8 eV ε₁ often grazes zero, so the plasmon can be many eV wide, and another zero could have counted. Its energy hasn't been tested against measurement."], "structure": {"cell": {"a": 6.681, "c": 5.263}, "sites": [["Hf", "8h", 0.1541, 0.6541, 0], ["Ga", "4a", 0, 0, 0.25]], "relaxed_in": "r²SCAN", "starting_structure": "a measured one from the Crystallography Open Database"}, "values": {"unscreened_plasma_energy_of_free_electrons_eV": 4.19, "least_unscreened_plasma_energy_over_polarisations_eV": 3.46, "polarisation_of_plasmon_and_onset": "along c", "lowest_plasmon_eV": 16.97, "interband_onset_eV": null, "reflectance_percent": {"450 nm": 47, "550 nm": 40, "633 nm": 44, "650 nm": 45}, "permittivity_at_633_nm": {"ε1": 2.1, "ε2": 13}, "dip_in_reflectance": {"wavelength_nm": 530, "reflectance_percent": 40}, "interband_ε2": {"0.5 eV": 63, "0.75 eV": 31, "1 eV": 19, "1.25 eV": 19, "1.5 eV": 13, "2 eV": 12, "3 eV": 15, "5 eV": 7.4}, "colour_CIELAB": {"L*": 70, "a*": 5, "b*": -5, "C*": 7}, "sunlight_absorbed_by_an_opaque_piece_percent": 46, "daylight_through_a_10_nm_film_percent": 35, "width_of_hyperbolic_range_eV": 0.0, "absorption_of_a_small_sphere_in_water_um2_per_um3": {"400 to 700 nm": 15, "700 to 1350 nm": 7.9}, "mean_interband_ε2_from_800_to_2500_nm": 25}, "ground_state": {"method": "r²SCAN", "program": "dft", "energy_above_hull_meV_per_atom": 0, "magnetic_order": "none"}, "notes_on_the_results": {"notes": ["The free electrons' plasma energy is 4.19 eV (3.5 across c and 5.4 along c). The plasmon is given for light polarised along c, where the crystal conducts best. That polarisation's ε₁ first rises through zero at 2.07 eV, but with an ε₂ of 9.1 that is too damped to count as a plasmon. The lowest zero that is sharp, or has little loss, is the plasmon at 16.97 eV.", "Up to 8 eV, the mean ε₂ of the transitions between bands has local peaks of 16 at 2.8 eV and 12 at 6.5 eV. For light polarised along c, the ε₂ of the transitions between bands is already over 1 at 0.3 eV, the lowest energy that is looked at, so no onset is given. A clear window, in which it stays under 1 just above the plasmon, is looked for only where the plasmon lies under 5 eV.", "At 633 nm, by axis, ε is 3.8 + 14i across c and −1.3 + 9.5i along c.", "The absorption of a small sphere of it in water has no strong, clear peak between 0.5 and 5 eV, but rises to 43 μm² per μm³ by 5 eV. The sphere's plasmon needs ε₁ near −3.5 and a small ε₂.", "From 1.43 eV to 2.06 eV, ε₁ is negative for one polarisation and positive for another, and that is the widest of several such stretches. But to count as hyperbolic it has to be larger in size than ε₂ in both, and no such range is 0.05 eV wide. Within that stretch it comes nearest at 1.72 eV, where ε is 4.6 + 15i across c and −4.3 + 10i along c."]}, "run_times": {"this_property": ["r²SCAN single point with independent-particle optics (6 atoms, 8×8×8 k-mesh, 55 empty bands): 21 min on 4 vCPUs (AMD EPYC)."]}}